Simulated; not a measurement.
{"material": "amorphous SiO₂/largely crystalline HfO₂ with an oxide layer of 50% V and 50% Zr", "family": "dipole layers between amorphous silica and largely crystalline hafnia", "design": {"dopant": "V", "codopant": "Zr", "share": 50}, "added_cations_1e14_per_cm2": {"V": 3.63, "Zr": 3.63}, "method": "Learned potentials made this structure. NEP89 quenched the two films, and PET-MAD relaxed them, and then, with every mass set to 25 u, melted the middle of the stack at 5000 K, held it at 3200 K for 4.5 ps, cooled it to 1400 K in 9 ps and then to 100 K, and relaxed it. r²SCAN at 500 eV (PAW, Γ point, dipole correction) then relaxed it for up to 12 steps, towards 0.12 eV/Å. Atoms tagged 0 stayed where the potentials put them, and those tagged 2 moved as one body. The undoped stacks' and crystalline oxides' values were calculated beforehand in the DFT code, with the same PAW files. A threshold shift is the vacuum step of a blank, which is the same stack with a layer of HfO₂, less this stack's.", "check_against_measurements": "This method missed its check: for six elements, differences between mean shifts were 0.32 V off, where 0.25 was allowed and predicting no change gives 0.44. That supports a large change's direction, and not its size. The other quantities are unchecked. No measured shift was compared for V. No measured shift was compared for Zr.", "limits": "There is no silicon channel, gate metal or fixed charge, and the layer was put at the interface by hand. The potentials have no explicit long-range electrostatics. PET-MAD's energies favour large dipoles more than r²SCAN's do, so it probably exaggerates differences between layers. The slab's free faces can set its gap. The melt's height is fixed by an assumed volume for each oxide, which the added thickness mostly repeats.", "note": "This is one small glass. Its step scatters from glass to glass by 0.6 to 1.2 V, depending on the layer, so only the mean of many is a prediction. A state's shares are as the DFT code divides it among the atoms, and another division would give other shares.", "zero_of_the_shifts": "The blank only adds HfO₂ to HfO₂, which should shift nothing, yet its vacuum step lies 0.26 ± 0.05 V from that of the stack with no layer, for an unknown cause. So the zero of these shifts is unsure by about that much, and those from the blank were mostly more negative than the measured ones. This layer's mean shift is negative from the blank and positive from the stack with no layer, so the calculation doesn't show which way it moves a threshold.", "threshold_shift_of_all_cells_V": {"mean": -0.211, "standard_error": 0.069, "cells": 127, "mean_from_the_stack_with_no_layer": 0.052}, "r2SCAN": {"vacuum_step_hafnia_less_silica_eV": -2.404, "slab_gap_eV": 2.026, "highest_filled_state_shares": {"O": 0.95, "Si": 0.04, "Hf": 0.0, "Zr": 0.01, "V": 0.0}, "lowest_empty_state_shares": {"O": 0.23, "Si": 0.0, "Hf": 0.03, "Zr": 0.01, "V": 0.73}, "threshold_shift_V": 1.377, "largest_force_left_eV_per_angstrom": 0.112, "dopants": {"V": {"effective_coordination_number": 3.81, "oxygen_bond_angstrom": 1.715, "share_of_its_oxygens_on_Si": 0.14, "share_of_its_oxygens_on_Hf": 0.5}, "Zr": {"effective_coordination_number": 5.3, "oxygen_bond_angstrom": 2.076, "share_of_its_oxygens_on_Si": 0.35, "share_of_its_oxygens_on_Hf": 0.6}}, "Si_O_Si_bridges": 43, "oxygens_on_one_Si": 10, "O_O_bonds": 0}, "structure_from_the_learned_potentials": {"cell_angstrom": [10.5, 10.5, 30.0], "elements": "O Si O Si O O O O O O Si O Si O O O O Si O Si O O O Si O O Si O O O O Si Si Si O O Si O Si O O O O O O O Si Si Si O Si O Si Si O Si O O O O Si O Si Si O O O O O O Si O O Hf O O O O O O O Hf O O Hf O O Hf Hf Hf Hf O O O O O Hf O O O O O Hf O Hf Hf Hf O Hf O Hf Hf O O O Hf O Hf Hf O O O O Hf O O O O O O Hf O O Hf O O Hf O O Hf Hf O O O Zr O O O O O Zr O O V O O O O O O O O V O O Zr V V Zr O", "tags": "10001100010110110101101110011001111100011100111000100111100001000000010011211212221112221112221121211221212112211211211221221222211222112112221111111111111111111111111111", "positions_angstrom": [[1.018, 2.57, 10.707], [8.499, 0.38, 6.639], [6.005, 5.307, 8.231], [9.253, 5.872, 7.174], [4.585, 0.917, 12.29], [6.929, 3.77, 10.17], [2.183, 1.842, 8.42], [8.112, 10.235, 8.082], [0.698, 2.908, 6.499], [6.32, 8.926, 9.413], [9.8, 2.844, 7.346], [9.711, 5.892, 10.901], [0.981, 1.579, 9.463], [5.594, 0.103, 7.613], [1.218, 1.633, 13.158], [7.765, 9.222, 15.193], [1.512, 9.627, 8.088], [6.433, 8.433, 10.943], [10.091, 1.973, 8.683], [9.068, 7.192, 10.091], [4.315, 3.955, 9.858], [7.318, 10.379, 5.627], [6.336, 0.929, 10.0], [3.92, 4.351, 11.384], [6.649, 9.763, 11.904], [7.854, 5.862, 6.342], [1.434, 7.113, 6.325], [9.826, 3.401, 12.295], [2.824, 8.189, 10.06], [1.994, 0.681, 6.059], [9.397, 4.352, 7.713], [9.361, 4.936, 12.19], [10.453, 9.903, 11.152], [0.173, 2.076, 12.013], [6.864, 2.134, 12.224], [5.094, 7.653, 11.358], [5.011, 2.874, 6.424], [5.503, 6.865, 6.124], [4.252, 7.87, 6.132], [7.644, 7.356, 10.875], [2.916, 7.815, 12.767], [1.036, 0.109, 10.168], [9.069, 6.907, 8.437], [4.816, 9.271, 5.416], [9.77, 8.66, 10.33], [3.214, 5.798, 11.24], [6.74, 3.71, 11.798], [2.5, 8.381, 8.48], [2.096, 2.129, 6.815], [8.59, 2.023, 6.616], [3.503, 7.382, 11.328], [5.71, 4.23, 5.843], [5.738, 3.947, 9.107], [7.8, 0.348, 15.45], [7.778, 4.757, 12.438], [6.074, 0.804, 11.638], [9.681, 0.781, 11.661], [1.685, 7.072, 7.944], [0.053, 6.23, 6.206], [9.991, 10.393, 6.333], [1.025, 9.971, 6.558], [5.33, 4.384, 12.212], [6.66, 10.376, 8.794], [6.28, 5.552, 6.63], [3.852, 8.416, 7.598], [5.303, 1.534, 5.542], [3.381, 3.003, 6.39], [5.571, 2.79, 7.969], [1.128, 8.597, 5.73], [0.568, 9.24, 12.481], [5.718, 0.02, 5.989], [2.946, 6.941, 5.639], [6.665, 2.901, 18.805], [8.066, 9.657, 18.984], [6.433, 9.279, 22.764], [6.242, 0.369, 18.962], [1.146, 5.334, 20.893], [6.43, 4.032, 22.766], [9.719, 0.453, 18.767], [8.183, 3.706, 24.577], [8.182, 8.957, 24.578], [4.68, 5.146, 23.059], [1.348, 2.66, 20.102], [1.125, 0.278, 20.972], [10.028, 1.532, 20.389], [9.931, 9.28, 22.761], [1.189, 1.264, 24.524], [8.181, 10.395, 23.051], [2.801, 10.464, 16.521], [2.828, 1.273, 20.45], [9.869, 1.693, 16.909], [9.934, 1.306, 22.57], [4.683, 1.264, 24.524], [2.929, 4.033, 22.766], [2.932, 3.622, 14.698], [9.786, 5.51, 19.043], [4.683, 10.394, 23.052], [1.822, 3.481, 17.241], [1.18, 3.704, 24.584], [9.798, 3.023, 18.638], [3.537, 7.632, 18.455], [6.432, 6.556, 22.575], [2.931, 7.81, 24.156], [6.429, 8.344, 18.903], [2.931, 2.557, 24.151], [1.031, 4.369, 18.993], [9.932, 2.56, 24.152], [1.044, 0.814, 16.712], [10.108, 6.896, 20.53], [1.177, 8.957, 24.578], [1.182, 5.144, 23.059], [8.204, 4.23, 19.385], [4.635, 0.114, 20.921], [2.934, 1.31, 22.564], [7.833, 0.611, 17.114], [2.947, 6.684, 20.423], [4.677, 3.704, 24.58], [6.499, 6.909, 20.431], [6.474, 1.631, 20.507], [9.935, 4.029, 22.765], [8.174, 1.267, 24.522], [8.278, 2.744, 20.764], [1.188, 6.516, 24.528], [1.18, 10.396, 23.051], [8.121, 5.494, 20.983], [2.936, 6.56, 22.572], [2.93, 9.284, 22.769], [9.931, 6.556, 22.574], [8.183, 6.516, 24.53], [4.566, 2.598, 20.324], [4.93, 4.218, 19.197], [6.43, 1.306, 22.566], [4.683, 8.954, 24.578], [6.432, 7.808, 24.156], [1.328, 6.394, 18.04], [6.555, 5.486, 18.951], [9.932, 7.812, 24.153], [4.853, 5.42, 20.916], [8.11, 0.19, 20.826], [6.43, 2.559, 24.149], [8.184, 5.146, 23.057], [4.682, 6.513, 24.534], [4.625, 7.908, 20.672], [1.315, 7.856, 20.431], [4.682, 9.379, 19.185], [10.002, 5.606, 13.526], [8.735, 6.37, 15.871], [3.046, 4.939, 19.201], [9.186, 1.051, 15.093], [2.382, 8.343, 16.131], [1.679, 8.696, 13.961], [9.792, 3.66, 15.918], [3.503, 5.559, 16.493], [2.618, 6.912, 17.146], [8.468, 8.039, 20.273], [4.783, 10.05, 17.067], [3.061, 3.259, 12.142], [0.963, 5.81, 15.643], [4.74, 3.376, 17.287], [9.083, 8.556, 17.518], [6.408, 1.126, 15.171], [2.68, 10.318, 14.45], [10.015, 5.229, 15.255], [3.039, 0.23, 18.747], [10.382, 8.418, 15.119], [3.161, 1.806, 13.478], [8.968, 8.113, 15.904], [3.214, 3.716, 16.314], [5.652, 1.377, 17.017], [3.746, 1.676, 15.921]]}, "structure_after_r2SCAN": {"cell_angstrom": [10.5, 10.5, 30.0], "elements": "O Si O Si O O O O O O Si O Si O O O O Si O Si O O O Si O O Si O O O O Si Si Si O O Si O Si O O O O O O O Si Si Si O Si O Si Si O Si O O O O Si O Si Si O O O O O O Si O O Hf O O O O O O O Hf O O Hf O O Hf Hf Hf Hf O O O O O Hf O O O O O Hf O Hf Hf Hf O Hf O Hf Hf O O O Hf O Hf Hf O O O O Hf O O O O O O Hf O O Hf O O Hf O O Hf Hf O O O Zr O O O O O Zr O O V O O O O O O O O V O O Zr V V Zr O", "tags": "10001100010110110101101110011001111100011100111000100111100001000000010011211212221112221112221121211221212112211211211221221222211222112112221111111111111111111111111111", "positions_angstrom": [[0.99, 2.617, 10.69], [8.499, 0.38, 6.639], [6.005, 5.307, 8.231], [9.253, 5.872, 7.174], [4.666, 1.076, 12.212], [6.924, 3.754, 10.166], [2.183, 1.842, 8.42], [8.112, 10.235, 8.082], [0.698, 2.908, 6.499], [6.333, 8.936, 9.424], [9.8, 2.844, 7.346], [9.753, 5.889, 10.881], [0.98, 1.606, 9.461], [5.594, 0.103, 7.613], [1.37, 1.675, 13.138], [8.227, 9.536, 15.297], [1.512, 9.627, 8.088], [6.502, 8.463, 10.947], [10.091, 1.973, 8.683], [9.132, 7.208, 10.087], [4.32, 4.055, 9.854], [7.318, 10.379, 5.627], [6.388, 0.952, 9.984], [3.946, 4.449, 11.373], [6.688, 9.799, 11.909], [7.854, 5.862, 6.342], [1.434, 7.113, 6.325], [9.97, 3.483, 12.424], [2.866, 8.228, 10.062], [1.994, 0.681, 6.059], [9.397, 4.352, 7.713], [9.407, 4.978, 12.203], [10.526, 9.937, 11.187], [0.253, 2.127, 12.054], [6.997, 2.133, 12.214], [5.183, 7.659, 11.355], [5.011, 2.874, 6.424], [5.503, 6.865, 6.124], [4.252, 7.87, 6.132], [7.723, 7.407, 10.888], [3.096, 8.045, 12.773], [1.074, 0.147, 10.178], [9.069, 6.907, 8.437], [4.816, 9.271, 5.416], [9.862, 8.662, 10.382], [3.28, 5.91, 11.334], [6.786, 3.693, 11.789], [2.5, 8.381, 8.48], [2.096, 2.129, 6.815], [8.59, 2.023, 6.616], [3.585, 7.487, 11.338], [5.71, 4.23, 5.843], [5.738, 3.947, 9.107], [8.293, 0.673, 15.472], [7.822, 4.749, 12.403], [6.161, 0.845, 11.611], [9.76, 0.816, 11.735], [1.685, 7.072, 7.944], [0.053, 6.23, 6.206], [9.991, 10.393, 6.333], [1.025, 9.971, 6.558], [5.339, 4.286, 12.234], [6.66, 10.376, 8.794], [6.28, 5.552, 6.63], [3.852, 8.416, 7.598], [5.303, 1.534, 5.542], [3.381, 3.003, 6.39], [5.571, 2.79, 7.969], [1.128, 8.597, 5.73], [0.711, 9.329, 12.509], [5.718, 0.02, 5.989], [2.946, 6.941, 5.639], [7.191, 3.399, 18.795], [8.572, 10.136, 19.007], [6.968, 9.807, 22.738], [6.736, 0.853, 18.948], [1.689, 5.83, 20.854], [6.965, 4.56, 22.739], [10.22, 0.925, 18.781], [8.718, 4.234, 24.55], [8.717, 9.485, 24.551], [5.215, 5.674, 23.033], [1.91, 3.161, 20.048], [1.658, 0.798, 20.951], [10.574, 2.048, 20.36], [10.466, 9.808, 22.734], [1.724, 1.792, 24.498], [8.716, 10.923, 23.024], [3.281, 10.842, 16.523], [3.369, 1.773, 20.42], [10.338, 2.063, 16.902], [10.469, 1.834, 22.543], [5.218, 1.792, 24.497], [3.464, 4.561, 22.74], [3.365, 3.844, 14.63], [10.329, 5.996, 19.019], [5.218, 10.922, 23.025], [2.322, 3.928, 17.18], [1.714, 4.232, 24.558], [10.341, 3.489, 18.639], [4.052, 8.071, 18.438], [6.967, 7.084, 22.548], [3.466, 8.338, 24.129], [6.951, 8.824, 18.906], [3.466, 3.085, 24.125], [1.563, 4.858, 18.93], [10.467, 3.088, 24.126], [1.545, 1.231, 16.738], [10.626, 7.384, 20.491], [1.712, 9.485, 24.552], [1.716, 5.672, 23.032], [8.74, 4.71, 19.358], [5.17, 0.626, 20.908], [3.469, 1.838, 22.537], [8.332, 0.987, 17.128], [3.479, 7.17, 20.395], [5.212, 4.232, 24.553], [7.024, 7.39, 20.405], [6.987, 2.131, 20.477], [10.47, 4.557, 22.738], [8.709, 1.795, 24.495], [8.804, 3.246, 20.748], [1.723, 7.044, 24.501], [1.715, 10.924, 23.024], [8.658, 5.986, 20.951], [3.471, 7.088, 22.545], [3.465, 9.812, 22.743], [10.466, 7.084, 22.548], [8.718, 7.044, 24.503], [5.081, 3.11, 20.27], [5.455, 4.71, 19.12], [6.965, 1.834, 22.539], [5.218, 9.482, 24.551], [6.967, 8.336, 24.13], [1.818, 6.783, 17.788], [7.083, 5.976, 18.92], [10.467, 8.34, 24.127], [5.376, 5.904, 20.872], [8.614, 0.694, 20.819], [6.964, 3.087, 24.123], [8.718, 5.674, 23.03], [5.217, 7.041, 24.507], [5.145, 8.402, 20.666], [1.837, 8.321, 20.32], [5.194, 9.852, 19.175], [9.939, 5.78, 13.514], [9.131, 6.718, 16.019], [3.575, 5.471, 19.112], [9.697, 1.327, 15.106], [2.919, 8.688, 16.07], [1.97, 9.068, 13.952], [10.064, 3.956, 15.972], [3.981, 5.934, 16.34], [3.206, 7.313, 17.089], [8.976, 8.53, 20.313], [5.279, 10.44, 17.069], [2.956, 3.423, 12.056], [1.252, 5.99, 15.395], [5.239, 3.81, 17.239], [9.597, 8.949, 17.625], [6.906, 1.462, 15.176], [3.042, 10.667, 14.481], [10.249, 5.498, 15.221], [3.56, 0.682, 18.752], [10.838, 8.712, 15.245], [3.314, 2.045, 13.388], [9.418, 8.44, 16.035], [3.703, 4.09, 16.229], [6.127, 1.785, 16.986], [4.207, 2.045, 16.017]]}, "run_times": ["melt and quench of 2 cells with the learned potential PET-MAD, 64 runs (170 atoms): 2,926 to 6,431 s each on 4 vCPUs (AMD EPYC, Intel Xeon).", "r²SCAN relaxation, 128 runs (170 atoms): 110 to 1,240 s each on 16 vCPUs (AMD EPYC, Intel Xeon).", "HSE06 single point, 3 runs (170 atoms): 637 to 2,384 s each on 16 vCPUs (AMD EPYC, Intel Xeon)."]}